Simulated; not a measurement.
{"formula": "Sr2La2MgRuO8", "space_group": "P-1", "property": "surface energy and work function", "of": {"face": "(0 1 0)", "termination": "half a plane of O, with SrLa at 0.50 Å, O at 1.12 Å, O at 1.29 Å, MgRuO2 at 1.82 Å, O at 2.37 Å, O at 2.54 Å, SrLa at 3.16 Å, 2 O at 3.69 Å, SrLa at 4.22 Å, O at 4.84 Å, O at 5.01 Å, MgRuO2 at 5.56 Å, O at 6.09 Å, O at 6.27 Å, SrLa at 6.88 Å, 2 O at 7.41 Å and SrLa at 7.95 Å beneath it as cut"}, "method": {"name": "r²SCAN on a slab", "program": "dft", "known_error": "In our r²SCAN tests on four faces of Fe and Ni, work functions were 0.25 to 1.0 eV too low, and Fe's mean surface energy matched measurement; other magnets' are untested."}, "notes": ["The slab was started in the crystal's magnetic order, and no other was tried at the face.", "The surface stress is rough: in our test on one face of a metal, it went from 0.8 to 1.9 N/m with the mesh and the thickness.", "The moments are sizes, for each element's outermost atoms, however deep those lie. Each is within a sphere whose radius is about 0.4 of its atom's shortest bond, so a change in that bond at the face changes the value by that alone.", "The cut leaves half of one plane on each side, and a face that ends in a whole plane can have very different values.", "The cut breaks 15.5 La–O (2.58 to 2.89 Å), 15.5 Sr–O (2.64 to 2.96 Å), 1.9 Mg–O (1.96 Å) and 1.9 Ru–O (1.94 Å) bonds per nm², for the two new faces together.", "The slab is bare and stoichiometric. A learned potential (PET-OMat) chose its cut and starting positions, from which r²SCAN relaxed it. A reconstruction may have been missed, and no other thickness was tried.", "The remaining notes are on the crystal's structure and ground state.", "Without a U, r²SCAN can turn an insulating oxide or halide with moments into a metal.", "r²SCAN can give a metal moments that are too large, or that the real one lacks, and can choose the wrong order."], "caution": "The crystal's structure or ground state is in some doubt; see the notes after the results.", "values": {"surface_energy_J_per_m2": 1.21, "work_function_eV": 2.64, "tensile_surface_stress_averaged_over_directions_N_per_m": -0.1, "outer_atoms_move_out_from_slab_middle_A": {"O": {"least": 0.02, "greatest": 0.14}}, "moment_within_spheres_of_topmost_atoms_μB": {"Ru": 1.45}, "their_moment_within_spheres_in_the_crystal_μB": {"Ru": 1.04}}, "structure": {"cell": {"a": 6.883, "b": 7.792, "c": 15.185, "alpha": 82.4, "beta": 80.81, "gamma": 73.63}, "sites": [["Sr", "2i", 0.003, 0.4314, 0.2841], ["Sr", "2i", 0.0093, 0.9237, 0.2808], ["Sr", "2i", 0.2444, 0.5742, 0.4655], ["Sr", "2i", 0.2458, 0.0709, 0.4618], ["La", "2i", 0.2375, 0.9329, 0.0362], ["La", "2i", 0.2381, 0.4283, 0.0337], ["La", "2i", 0.4871, 0.432, 0.793], ["La", "2i", 0.4888, 0.9274, 0.7898], ["Mg", "2i", 0.1152, 0.2527, 0.874], ["Mg", "2i", 0.1175, 0.7527, 0.8741], ["Ru", "2i", 0.3712, 0.7531, 0.6249], ["Ru", "2i", 0.3723, 0.2488, 0.6248], ["O", "2i", 0.011, 0.7469, 0.0013], ["O", "2i", 0.0873, 0.342, 0.5871], ["O", "2i", 0.0949, 0.8214, 0.5794], ["O", "2i", 0.1212, 0.5016, 0.8743], ["O", "2i", 0.1434, 0.9951, 0.877], ["O", "2i", 0.1865, 0.6743, 0.167], ["O", "2i", 0.1974, 0.1506, 0.156], ["O", "2i", 0.2414, 0.7544, 0.7468], ["O", "2i", 0.259, 0.2466, 0.7494], ["O", "2i", 0.3445, 0.8426, 0.3324], ["O", "2i", 0.353, 0.3191, 0.3232], ["O", "2i", 0.3636, 0.0035, 0.6238], ["O", "2i", 0.3916, 0.4945, 0.6299], ["O", "2i", 0.4315, 0.1762, 0.9228], ["O", "2i", 0.4459, 0.6502, 0.9097], ["O", "2i", 0.4913, 0.2522, 0.4985]], "relaxed_in": "r²SCAN", "starting_structure": "a calculated one from the Alexandria database", "slab": {"atoms": 112, "thickness_A": 14.9, "surface_cell": {"a": 6.88, "b": 15.19, "gamma": 99.2}}}, "ground_state": {"method": "r²SCAN", "program": "dft", "energy_above_hull_meV_per_atom": 19, "magnetic_order": "antiferromagnetic", "kind_of_order_is_decided_in_this_method": false}, "notes_on_the_results": {"notes": ["The remaining notes are on the crystal's structure and ground state.", "The crystal's relaxation began in space group C2/m with 28 atoms in the primitive cell, and didn't keep that symmetry.", "The magnetic order is undecided, since the lowest states are too close to rank with confidence.", "The ground state's Fermi level lies less than 0.1 eV below a gap of about 0.3 eV, with 2 holes between them for every 112 atoms.", "The ground state leaves out spin–orbit coupling, which is strong on Ru, and can change or remove the moments, and with them the order and any gap."]}, "run_times": {"this_property": ["The learned potential PET-OMat, first guess at the structure, which DFT may not use (112 atoms): 13 s on 4 vCPUs (AMD EPYC).", "The learned potential PET-OMat, screening and relaxations of candidate slabs, 6 runs: from 11 s (at most 96 atoms) to 4.5 min (at most 168 atoms, 3 faces) on 16 vCPUs, summing to 13 min.", "r²SCAN relaxation in a fixed cell, 3 runs (112 atoms, spin-polarised, cell with vacuum): from 9.3 min (18 k-points, 7 steps) to 17 min (12 k-points, 9 steps) on 16 vCPUs (AMD EPYC), summing to 38 min.", "r²SCAN single point, 3 runs (112 atoms, spin-polarised, cell with vacuum): from 10 min (32 k-points) to 19 min (24 k-points) on 16 vCPUs, summing to 39 min.", "r²SCAN single point, 3 runs (112 atoms, spin-polarised): from 11 min (144 k-points) to 13 min (160 k-points) on 32 vCPUs (Intel Xeon), summing to 37 min.", "r²SCAN single point with band energies (112 atoms, 32 k-points, bands at 17 k-points, spin-polarised, cell with vacuum): 11 min on 16 vCPUs (AMD EPYC).", "Together these used 47 vCPU-hours.", "These runs were for 3 cuts of its faces together."]}}